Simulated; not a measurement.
{"formula": "CdGa4Sb4Se", "space_group": "R3m", "property": "quasiparticle band gap", "method": {"name": "G₀W₀ from r²SCAN, without phonons or spin–orbit coupling, but for the values that name the coupling", "program": "dft", "known_error": "In our tests on 16 semiconductors with heavy atoms, none an oxide, G₀W₀ from r²SCAN missed the measured band gap by 0.2 eV on average without spin–orbit coupling, and by 0.13 with it."}, "notes": ["For the gap with spin–orbit coupling, each band edge is moved as the coupling moves it in r²SCAN.", "The DFT code gives the quasiparticle levels, and our own scripts extrapolate them in plane waves and k-points and interpolate them onto a denser mesh of k-points.", "The remaining notes are on the crystal's structure and ground state.", "The ground state's two gaps alone don't show whether spin–orbit coupling has inverted the bands."], "values": {"band_gap_eV": 0.74, "gap_type": "direct", "valence_top_at": "Γ", "conduction_bottom_at": "Γ", "least_direct_gap_eV": 0.74, "numerical_error_eV": 0.06, "quasiparticle_weight_at_valence_top": 0.75, "quasiparticle_weight_at_conduction_bottom": 0.76, "gap_between_the_same_states_in_r²SCAN_eV": 0.47, "gap_between_the_same_states_with_bare_exchange_eV": 5.1, "band_gap_with_spin_orbit_eV": 0.53, "least_direct_gap_with_spin_orbit_eV": 0.53}, "structure": {"cell": {"a": 4.312, "c": 53.007}, "sites": [["Cd", "3a", 0, 0, 0], ["Ga", "3a", 0, 0, 0.1981], ["Ga", "3a", 0, 0, 0.3986], ["Ga", "3a", 0, 0, 0.5979], ["Ga", "3a", 0, 0, 0.7982], ["Sb", "3a", 0, 0, 0.1481], ["Sb", "3a", 0, 0, 0.5479], ["Sb", "3a", 0, 0, 0.7481], ["Sb", "3a", 0, 0, 0.9478], ["Se", "3a", 0, 0, 0.3526]], "relaxed_in": "r²SCAN+rVV10", "starting_structure": "a calculated one, made by putting other elements into a structure from the Materials Project or the Crystallography Open Database and relaxing it with the learned potential PET-OMat"}, "ground_state": {"method": "r²SCAN+rVV10", "program": "dft", "energy_above_hull_meV_per_atom": 7, "band_gap_eV": 0.46, "band_gap_with_spin_orbit_eV": 0.25, "magnetic_order": "none"}, "notes_on_the_results": {"notes": ["G₀W₀ starts from r²SCAN without rVV10, whose gap on this structure is 0.47 eV.", "On 49 k-points, with the screening and the empty bands cut off at 100 eV, G₀W₀'s gap is an unconverged 0.88 eV. Extrapolating the mesh, from 25 and 49 points, changes that by +0.02 eV. Extrapolating the basis, by runs with harder PAW files and cutoffs of up to 260 eV on a coarser mesh, and by a remainder that is fitted to higher cutoffs in small cells, changes it by −0.15 eV. The numerical error is about ±0.06 eV, mostly from the basis.", "With the coupling, r²SCAN's least direct gap is 0.26 eV. Its bands are taken not to be inverted, since the states on the gap's two sides don't exchange their weights on the elements."]}, "run_times": {"this_property": ["G₀W₀@r²SCAN quasiparticle energies with their ground state, 3 runs (10 atoms): from 19 s (25 k-points, 720 bands, 100 eV screening cutoff) to 60 s (4 k-points, 2,810 bands, 260 eV screening cutoff) on 16 vCPUs (AMD EPYC), summing to 2.0 min.", "G₀W₀@r²SCAN quasiparticle energies with their ground state, 3 runs (10 atoms, 4 k-points): from 10 s (720 bands, 100 eV screening cutoff) to 48 s (1,471 bands, 165 eV screening cutoff) on 4 vCPUs (AMD EPYC), summing to 83 s.", "r²SCAN+rVV10 single point with band energies (10 atoms, 100 k-points, bands at 7 k-points): 16 s on 4 vCPUs (Intel Xeon 6975P-C).", "r²SCAN single point, 2 runs (10 atoms): 5 s (49 k-points) and 10 s (169 k-points) on 4 vCPUs (AMD EPYC 9R45).", "r²SCAN single point with band energies, 3 runs (10 atoms): from 11 s (100 k-points, bands at 20 k-points) to 19 s (100 k-points, bands at 55 k-points) on 4 vCPUs, summing to 41 s.", "r²SCAN+SOC single point with band energies (10 atoms, 64 k-points, with a search for the band edges over many further k-points): 55 s on 4 vCPUs (Intel Xeon 6975P-C).", "r²SCAN+SOC single point with band energies (10 atoms, 64 k-points, bands at 8 k-points): 13 s on 16 vCPUs (AMD EPYC).", "Together these used 49 vCPU-minutes."]}}